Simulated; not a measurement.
{"formula": "Al2O3", "space_group": "R-3c", "property": "point defect", "of": {"defect": "Sc on Al's site"}, "method": {"name": "r²SCAN supercell at one k-point, searched from several starting structures in PBEsol, relaxed in VASP, given its energies by single points in our DFT code, corrected for its size, and set against HSE06's band edges, with VASP's changes of energy in a larger supercell of 190 atoms", "program": "VASP 6.6.1 for the supercells' structures, with our DFT code for their energies, our DFT code for the band edges and the permittivity, and pydefect 0.10.1 for the correction", "known_error": "This sort of defect wasn't checked systematically, but donors' levels deeper than 0.1 eV were 0.4 eV from measured ones on average, and anion vacancies' 0.6 eV; formation energies were 0.5 eV off for Schottky and Frenkel pairs, nearly all in halides, and a like calculation of neutral oxygen vacancies was 0.8 eV off; those tests had no larger supercell. This method failed a later check on 3d metals on a host atom's site, though it would have passed without the cases in Ge. It missed 8 of 35 measured levels, and we allowed at most a fifth. With each missed one put at a band edge, it was off by 19% of the gap on average, and a guess of mid-gap by 23%. That leaves out 10 more, which it hadn't been run for. Of the 19 in hosts other than Ge it missed 1, and was off by 10%, against that guess's 24%. All those tests but the oxygen vacancies' had VASP's energies for the supercells, and not our DFT code's. The cells weren't relaxed again in our DFT code, which would usually change the energies only slightly."}, "notes": ["Charges from +2 to −4 were calculated, in a supercell of 80 atoms whose images lie 9.5 Å apart. There, at one mean-value k-point, away from Γ, VASP relaxed 36 defect structures with PBEsol, and then, with r²SCAN, the best at each charge that the defect held. A relaxation stops, often at its first step in the second functional, once it is predicted to gain under 4 meV more in the first or 8 meV in the second, and that gain is counted. One that runs out of steps may have up to 50 meV left. The size correction (after Kumagai and Oba) uses a static permittivity of 9.3 to 11.3 by axis.", "Where Sc has a partly filled d or f shell, its levels are less sure, since r²SCAN misplaces such a shell.", "O₂ is taken as no richer than at 1000 K and 1 bar, and all else is at 0 K.", "An electron that might trap itself beside it wasn't sought. Only the nearest neighbours are listed, so longer bonds may be left out. HSE06 often makes so wide a gap too narrow, by a few tenths of an eV or, in the widest, by over 2 eV, so levels may lie further from one edge or both than is given, and one just inside the true gap may be missed. The edges' error also passes into the formation energies of charged states, and of those with a shallow or localised carrier.", "The remaining notes are on the crystal's structure and ground state.", "The gap in r²SCAN is typically 20 to 30% too narrow, by our tests."], "caution": "Some of these results are doubtful; see the notes after them.", "values": {"host_band_gap_eV": 8.09, "stable_charges": [0, -1], "transition_levels": [{"charges": "0/-1", "above_valence_band_eV": 7.8, "below_conduction_band_eV": 0.3}], "formation_energy_with_fermi_level_at_valence_band_top_eV": {"0": 1.06, "-1": 8.86, "-2": 17.23}, "formation_energy_with_fermi_level_in_mid_gap_eV": 1.06, "growth_for_these_energies": {"favours_the_defect": "most", "chemical_potentials_from_elements_at_0_K_eV": {"Sc": -8.0, "Al": -6.62}, "in_equilibrium_with": ["solid Sc₃AlO₆ from Alexandria"]}, "unpaired_electrons": {"0": 0, "-1": 1}}, "structure": {"cell": {"a": 4.759, "c": 12.995}, "sites": [["Al", "12c", 0, 0, 0.1481], ["O", "18e", 0.3064, 0, 0.25]], "relaxed_in": "r²SCAN", "starting_structure": "a measured one from the Crystallography Open Database"}, "ground_state": {"method": "r²SCAN", "program": "our DFT code", "energy_above_hull_meV_per_atom": 0, "magnetic_order": "none"}, "notes_on_the_results": {"notes": ["Aligned by the mean electrostatic potential, HSE06's valence-band top lies 0.89 eV below r²SCAN's, and its conduction-band bottom 0.05 eV above r²SCAN's, whose gap is 7.16 eV with the supercell's settings. Unless it is said below, a deep level stays put while those edges move, so its depth changes by that edge's shift.", "The formation energies and levels are from single points in our DFT code with r²SCAN, at the same k-point, on the structures that VASP relaxed: the perfect cell's and the defect's at charges of +2, 0, −1, −2, −3 and −4, and also as the trapped hole distorts it. The elements' energies are our DFT code's too, as the chemical potentials are. The structures, the spins, the orbitals that decide which states count, the changes in the larger supercell and the relaxation that follows a capture are VASP's. So are r²SCAN's own gap and band edges above, and the energy by which the perfect crystal traps a carrier, which therefore compares only roughly with the energies here.", "With r²SCAN, VASP also relaxed the states that are stable or nearly so in a larger supercell, of 190 atoms whose images lie 12.7 Å apart, and corrected them likewise. That changed their energies by +0.04 eV at +1 with the hole trapped, −0.03 eV at 0, −0.08 eV at −1 and +0.04 eV at −2. The results include those changes, while the structures, the relaxation that follows a capture and any other state's energy are the first cell's. Counting from the valence-band top, the first cell alone gave (+1/0) at 1.01 eV; (0/−1) at 7.85 eV. Not all of that is settled.", "At a charge of 0, it has 6 O at 1.98 to 2.13 Å, where Al had 6 O at 1.86 to 1.97 Å. At a charge of −1, with one unpaired electron and 91% of the atoms' spin on one Sc, it has 6 O at 2.04 to 2.21 Å, where Al had 6 O at 1.86 to 1.97 Å. At a charge of +1 the defect has the localised hole. 69% of its orbital is on one O, with 19% in all on two more O nearby. The first O's 4 bonds to Al, of 1.83 to 1.99 Å, lengthen by between 0.02 and 0.37 Å. The O moves 0.22 Å relative to those neighbours.", "At a charge of −2 it or the atoms near it can rearrange, but the best such structure that was found misses being stable by 0.28 eV where it comes nearest: it has 6 O at 2.04 to 2.24 Å, where Al had 6 O at 1.86 to 1.97 Å, and one Al atom has moved 1.0 Å towards the defect's site.", "The following capture's numbers are only for information, and aren't settled, since the energy of one of its two charges isn't. At a charge of +1 the defect can capture an electron from the conduction-band bottom, which frees 7.15 eV. The atoms then move, by 1.7 amu^½ Å in mass-weighted distance, and give 1.57 eV to phonons, so the emission peaks at 5.59 eV. Of that relaxation, 0.48 eV is the correction for the cell's size, mostly for the ions' polarisation beyond it. The motion and its forces are only those within the cell. By the forces that set off that motion, the phonons' mean energy is 74 meV, and so the Huang–Rhys factor is 21. That makes the band 0.80 eV wide at half its height in the cold, and 0.85 eV at 300 K. The two states' parabolas cross 5.0 eV up, which is the classical barrier to capture without light. Any error in HSE06's gap passes into these energies.", "A hole traps itself beside it by 0.94 eV, and in the perfect crystal by 0.81 eV, both by VASP, so the defect hardly binds it, and the energy and levels at a charge of +1 aren't counted.", "These numbers aren't settled, and are only for information. With the Fermi level at the valence-band top, the formation energy came out at 1.27 eV at a charge of +2 and 0.12 eV at +1. A localised carrier's energy is from an orbital of the distorted cell without it, and moves with its band edge from r²SCAN to HSE06. Counted from the valence-band top, the runs put the level (+1/0) at 0.94 eV.", "This defect has settled charges or levels only in r²SCAN, so no other functional confirms them.", "At one or more charges, the potentials at the distant atoms, on which the correction for the supercell's size is aligned, disagree among themselves. So that correction is unusually uncertain there, and the values that it's likeliest to spoil aren't given."]}, "run_times": {"this_property": ["Our DFT code, r²SCAN single point, 9 runs: from 6 s (10 atoms, 100 k-points) to 1.8 min (80 atoms, 1 k-point, spin-polarised, charged cell) on 4 vCPUs (Intel Xeon), summing to 5.8 min.", "Our DFT code, HSE06 single point with band energies (10 atoms, 4×4×4 k-mesh, bands at 1 k-point): 9 s on 16 vCPUs (AMD EPYC).", "Our DFT code, r²SCAN single point with band energies, 2 runs (10 atoms, 6×6×6 k-mesh): 5 s (bands at 4 k-points) and 19 s (bands at 18 k-points) on 4 vCPUs (Intel Xeon).", "Our DFT code, r²SCAN DFPT Γ-point phonons, permittivity and Born charges with their ground state (10 atoms, 100 k-points, further k-points of its own for the field's response): 9 s on 16 vCPUs (AMD EPYC).", "pydefect, finite-size charge corrections, 46 runs: 1 to 3 s each on 4 vCPUs, summing to 1.9 min.", "Its runs, timed or not, include those on the perfect crystal, and any on an element, but not those behind its hull of competing phases."]}}